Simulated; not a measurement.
{"formula": "SrIn5Ga", "space_group": "P4/mmm", "property": "plasma frequency and Fermi velocity", "method": {"name": "r²SCAN", "program": "The DFT code and BoltzTraP2 26.3.1", "known_error": "In our tests on 28 metals, its plasma frequencies missed the measured ones by 13% in the median and were mostly too high, most of all in the magnets Fe and FeSn, at 1.7 and 2.6 times the measured."}, "notes": ["BoltzTraP2 interpolated the bands from 1764 irreducible k-points. The sums over the Fermi surface are at 300 K, without spin–orbit coupling. The plasma frequency is Drude's, unscreened. All electrons are taken to have one mean free path λ, which isn't calculated. Correlations that make electrons heavier are left out."], "structure": {"cell": {"a": 4.952, "c": 7.719}, "sites": [["Sr", "1a", 0, 0, 0], ["In", "1c", 0.5, 0.5, 0], ["In", "4i", 0, 0.5, 0.2972], ["Ga", "1b", 0, 0, 0.5]], "relaxed_in": "r²SCAN", "starting_structure": "a calculated one from the Alexandria database"}, "values": {"plasma_frequency_eV": 5.92, "rms_fermi_velocity_1e5_m_per_s": 10.7, "resistivity_times_mean_free_path_1e-16_ohm_m2": 16.0, "lowest_plasma_frequency_eV": 5.73, "highest_plasma_frequency_eV": 6.01, "resistivity_times_mean_free_path_along_best_axis_1e-16_ohm_m2": 15.6, "resistivity_times_mean_free_path_along_worst_axis_1e-16_ohm_m2": 16.2}, "ground_state": {"method": "r²SCAN", "program": "dft", "energy_above_hull_meV_per_atom": 90, "magnetic_order": "none"}, "notes_on_the_results": {"notes": ["The plasma frequency is 6.01 eV in the ab plane and 5.73 along c, with a root mean square of 5.92. On their own k-mesh, these sums have 0.32 states per eV and atom at the Fermi level.", "The resistivity times λ is 16.2 × 10⁻¹⁶ Ω m² in the ab plane and 15.6 along c, with a harmonic mean of 16.0."]}, "run_times": {"this_property": ["r²SCAN single point with band energies, 2 runs (7 atoms, 256 k-points): 18 s (bands at 50 k-points) and 23 s (bands at 126 k-points) on 4 vCPUs (Intel Xeon).", "r²SCAN single point with band energies, 7 runs (7 atoms, 256 k-points): from 9 s (bands at 320 k-points) to 40 s (bands at 1,764 k-points) on 16 vCPUs, summing to 2.1 min.", "BoltzTraP2, band interpolation and Boltzmann transport, 5 runs (7 atoms, 5 bands): from 11 s (126 irreducible k-points) to 43 s (1,764 irreducible k-points) on 4 vCPUs (AMD EPYC), summing to 1.7 min.", "Together these used 44 vCPU-minutes."]}}